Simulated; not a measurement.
{"formula": "WMo3Te2Se4S2", "space_group": "P3m1", "property": "plasma frequency and Fermi velocity", "method": {"name": "r²SCAN+rVV10", "program": "The DFT code and BoltzTraP2 26.3.1", "known_error": "In our tests on 28 metals, its plasma frequencies missed the measured ones by 13% in the median and were mostly too high, most of all in the magnets Fe and FeSn, at 1.7 and 2.6 times the measured."}, "notes": ["BoltzTraP2 interpolated the bands from 305 irreducible k-points. The sums over the Fermi surface are at 300 K, without spin–orbit coupling. The plasma frequency is Drude's, unscreened. All electrons are taken to have one mean free path λ, which isn't calculated. Correlations that make electrons heavier are left out."], "caution": "Some of these results are doubtful; see the notes after them.", "values": {"plasma_frequency_eV": 0.51, "rms_fermi_velocity_1e5_m_per_s": 1.81, "resistivity_times_mean_free_path_1e-16_ohm_m2": 376, "lowest_plasma_frequency_eV": 0.0, "highest_plasma_frequency_eV": 0.63, "resistivity_times_mean_free_path_along_best_axis_1e-16_ohm_m2": 250, "resistivity_times_mean_free_path_along_worst_axis_1e-16_ohm_m2": null}, "structure": {"cell": {"a": 3.326, "c": 26.427}, "sites": [["W", "1a", 0, 0, 0], ["Mo", "1a", 0, 0, 0.4913], ["Mo", "1b", "1/3", "2/3", 0.2526], ["Mo", "1b", "1/3", "2/3", 0.7383], ["Te", "1b", "1/3", "2/3", 0.0715], ["Te", "1b", "1/3", "2/3", 0.9285], ["Se", "1a", 0, 0, 0.6758], ["Se", "1a", 0, 0, 0.8007], ["Se", "1b", "1/3", "2/3", 0.4288], ["Se", "1b", "1/3", "2/3", 0.5537], ["S", "1a", 0, 0, 0.1955], ["S", "1a", 0, 0, 0.3097]], "relaxed_in": "r²SCAN+rVV10", "starting_structure": "a calculated one from the Alexandria database"}, "ground_state": {"method": "r²SCAN+rVV10", "program": "dft", "energy_above_hull_meV_per_atom": 79, "magnetic_order": "none"}, "notes_on_the_results": {"notes": ["The plasma frequency is 0.63 eV in the ab plane and 0.00 along c, with a root mean square of 0.51. On their own k-mesh, these sums have 0.065 states per eV and atom at the Fermi level.", "The resistivity times λ is 250 × 10⁻¹⁶ Ω m² in the ab plane and over 100000 along c, with a harmonic mean of 376. A product of over 999 isn't given as a value, since it is only rough, and the k-mesh's noise can make it far too low.", "A plasma frequency under 0.2 eV may be mostly the k-mesh's noise.", "In this method it has few carriers, whose number rests on a slight overlap of the bands, so these figures are only rough.", "The remaining notes are on the crystal's structure and ground state.", "Another structure of this formula, one from the Materials Project in space group P3m1 too but with its atoms arranged differently, lies 20 meV per atom below the crystal.", "The ground state's bands, in r²SCAN+rVV10, touch or overlap only slightly, and that functional can close a real gap."]}, "run_times": {"this_property": ["r²SCAN+rVV10 single point with band energies, 5 runs (12 atoms, 225 k-points): from 13 s (bands at 48 k-points) to 44 s (bands at 320 k-points) on 16 vCPUs (AMD EPYC), summing to 2.3 min.", "BoltzTraP2, band interpolation and Boltzmann transport, 3 runs (12 atoms, 5 bands): from 3 s (48 irreducible k-points) to 3 s (305 irreducible k-points) on 4 vCPUs (Intel Xeon), summing to 9 s.", "Together these used 38 vCPU-minutes."]}}